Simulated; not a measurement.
{"formula": "CsSr2Cl5", "space_group": "Immm", "property": "relaxed structure and formation energy", "method": {"name": "r²SCAN+rVV10", "program": "dft"}, "notes": ["A learned potential took the relaxation's first steps, and DFT finished it. No distortion of lower symmetry was looked for, except any that an order of spins or orbitals brings, so the crystal may be unstable against one.", "The hull is built from a list of measured and predicted phases of these elements, in the same method. Most of those were relaxed by a learned potential and then loosely by DFT, which in a few left the potential's cell as it was.", "A label such as Cl1 counts that element's sites, in the structure's order.", "The formation energy is relative to bcc Cs, fcc Sr (ferromagnetic in r²SCAN+rVV10, unlike the real metal; the moments lower that metal by about 8 meV per Sr atom) and Cl₂ molecules.", "The gap of a halide in r²SCAN+rVV10 is typically 25 to 35% too narrow, by our tests."], "values": {"formation_energy_eV_per_atom": -2.777, "energy_above_hull_meV_per_atom": 28, "cohesive_energy_eV_per_atom": 4.18, "band_gap_eV": 5.25, "gap_is_direct": false, "least_direct_gap_eV": 5.32, "density_g_per_cm3": 3.29, "volume_Å3_per_atom": 30.65, "magnetic_order": "none", "dimensions_of_bonding": 3, "is_polar": false, "nearest_neighbours_Å": {"Sr–Cl": 2.82, "Cs–Cl": 3.64}, "neighbours": {"Cs": "10 Cl (2 at 3.64 and 8 at 3.69 Å)", "Sr": "7 Cl (1 at 2.82, 4 at 2.94 and 2 at 2.98 Å)", "Cl1": "2 Sr at 2.82 Å (180° apart) and 2 Cs at 3.64 Å", "Cl2": "3 Sr (2 at 2.94 and 1 at 2.98 Å) and 2 Cs at 3.69 Å"}, "lowest_mixture_of_other_formulas": [{"formula": "SrCl2", "space_group": "Pnma", "share_of_atoms": 0.75, "formation_energy_eV_per_atom": -2.932, "structure_is_by_analogy": true}, {"formula": "CsCl", "space_group": "Pm-3m", "share_of_atoms": 0.25, "formation_energy_eV_per_atom": -2.341, "structure_is_from": "the Materials Project"}], "energy_above_that_mixture_meV_per_atom": 7}, "structure": {"cell": {"a": 4.407, "b": 7.285, "c": 15.278}, "sites": [["Cs", "2a", 0, 0, 0], ["Sr", "4j", 0.5, 0, 0.3152], ["Cl", "2d", 0.5, 0, 0.5], ["Cl", "8l", 0, 0.2617, 0.3431]], "relaxed_in": "r²SCAN+rVV10", "before_relaxation": {"source": "a calculated one from the Alexandria database", "space_group": "Immm", "cell": {"a": 4.534, "b": 7.387, "c": 15.605}, "sites": [["Cs", "2a", 0, 0, 0], ["Sr", "4j", 0.5, 0, 0.316], ["Cl", "2d", 0.5, 0, 0.5], ["Cl", "8l", 0, 0.2587, 0.3402]]}}, "notes_on_the_results": {"notes": ["Through its 7 Cl, Sr shares edges with 6 Sr, and a corner with 1 Sr. That count leaves out Cs.", "The crystal lies 28 meV per atom above another structure of this formula, one built by analogy with a form of TlSr₂Cl₅, in space group P2_1/c. That structure has a formation energy of −2.806 eV per atom and 29.0 Å³ per atom, and is listed with 32 atoms in its primitive cell. On its own mesh of k-points, that structure's gap is 6.0 eV in r²SCAN+rVV10.", "The SrCl₂ in the mixture lies 9 meV per atom below a measured form, which is in space group Fm-3m (COD 1541509).", "The relaxed crystal is itself among the listed phases, one from Alexandria.", "No moments survive from a start with parallel spins.", "The band gap is indirect, from Γ to the zone-boundary point k = (0, 0, 1). The least direct gap lies at the zone-boundary point k = (0, 0, 1). Here k is in the reciprocal axes of the conventional cell."], "on_the_method": {"known_error": "On compounds with a large volume per atom in our tests, it missed measured formation enthalpies by 0.06 eV per atom and volumes by 1.7% on average. Its competing phases and elements may have used any of our builds. Put on one zero, their energies agreed within 0.13 meV per atom in nine of ten, but about one magnetic run in fifty ended in another state."}}, "run_times": {"relaxation_and_ground_state": ["The learned potential PET-MAD, first guess at the structure, which DFT may not use (8 atoms): 11 s on 4 vCPUs (AMD EPYC).", "r²SCAN+rVV10 single point, 2 runs (8 atoms): 8 s (48 k-points, spin-polarised) and 10 s (160 k-points) on 4 vCPUs (AMD EPYC).", "r²SCAN+rVV10 relaxation (8 atoms, 48 k-points, 5 steps): 12 s on 4 vCPUs (AMD EPYC).", "r²SCAN+rVV10 single point with band energies, 2 runs (8 atoms, 48 k-points): 7 s (bands at 9 k-points) and 14 s (bands at 62 k-points) on 4 vCPUs (AMD EPYC).", "Together these used 4.1 vCPU-minutes."]}}